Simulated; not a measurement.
{"formula": "CuWO4", "space_group": "P2/c", "property": "thermal expansion", "method": {"name": "the quasi-harmonic approximation to first order (Grüneisen's relation), by finite displacements in r²SCAN", "program": "The DFT code for the forces and stresses, with our own scripts for the phonons and their sums", "known_error": "In our test of r²SCAN on 31 insulators without moments, mostly simple and all bonded in three dimensions, which left out unsettled results, the mean coefficient near 300 K was typically 9% from the measured one, and nine in ten were within 20%."}, "notes": ["Wavevectors q are in the reciprocal axes of the conventional cell.", "The values leave out spin–orbit coupling.", "The remaining notes are on the crystal's structure and ground state.", "r²SCAN can choose the wrong magnetic order, or give one to a crystal that really has none."], "caution": "The crystal's structure or ground state is in some doubt; see the notes after the results.", "values": {"mean_linear_expansion_at_300_K_1e-6_per_K": null}, "structure": {"cell": {"a": 4.684, "b": 5.508, "c": 5.075, "beta": 95.3}, "sites": [["Cu", "2e", 0, 0.1641, 0.25], ["W", "2f", 0.5, 0.6853, 0.25], ["O", "4g", 0.2495, 0.1089, 0.8691], ["O", "4g", 0.2804, 0.3924, 0.4205]], "relaxed_in": "r²SCAN", "starting_structure": "a calculated one from the Materials Project"}, "ground_state": {"method": "r²SCAN", "program": "dft", "energy_above_hull_meV_per_atom": 16, "magnetic_order": "antiferromagnetic"}, "notes_on_the_results": {"notes": ["The expansion isn't settled, since its wavevectors have to be checked by a finer set, which would probably take longer than a run is given here. The numbers that follow may be far off, and aren't counted as results. The phonons are frozen waves at 2 special wavevectors, in supercells of up to 48 atoms, with the crystal pulled and pushed by up to 0.8%. The wavevectors were chosen from the lattice alone, since none of the learned potentials could guide the choice.", "At 300 K the mean linear coefficient is 7.9 × 10⁻⁶/K: 10.7 along a, 5.2 along b and 8.4 along c. The mean coefficient is 4.5 at 100 K, 6.8 at 200 K, 8.4 at 400 K, 8.7 at 500 K, 9.0 at 700 K, 9.2 at 1000 K and 9.3 at 1300 K, and averages 8.9 from 300 to 1000 K. The modes and the stiffness are kept as at 0 K, so above 300 K a real crystal's coefficient usually rises further than these do.", "At 300 K the coefficient is the mean Grüneisen parameter, 1.07, times the heat capacity, 2.83 J/(K cm³), over three times the bulk modulus, 128.3 GPa by Reuss's bound, all at the volume that zero-point motion gives at 0 K. The first two multiply to the thermal pressure coefficient, by which the pressure rises at fixed volume: 3.04 MPa/K. The full quasi-harmonic approximation, which lets the crystal soften as it swells, gives 8.4 × 10⁻⁶/K, and in insulators tends to overshoot. Here the full approximation takes each frequency as a straight line in the strain. In our test on seven cubic crystals, a fifth to a third of its rise over the first-order value came from that simplification.", "The lowest third of the modes, at 143 cm⁻¹ on average and with 39% of their kinetic energy on W, have a Grüneisen parameter of 1.66, and add 5.2 × 10⁻⁶/K to the mean coefficient. For the middle third (331 cm⁻¹, 79% on O) those are 0.62 and 1.6, and for the highest (663 cm⁻¹, 95% on O) 0.66 and 1.0. Each parameter may be off by 0.4 or more. Modes with a negative Grüneisen parameter cancel 1% of what the rest adds.", "In so low a symmetry the expansion's principal directions needn't be the cell's axes. The three principal coefficients are 5.2, 5.7 and 12.7 × 10⁻⁶/K at 300 K. The lowest lies at 90° to a, 0° to b and 90° to c, and the highest at 33° to a, 90° to b and 52° to c. At that rate β changes by +0.38° for each 1000 K.", "Zero-point motion changes the static crystal's volume by +0.54%, and warming to 300 K by a further +0.46%, which makes 10.97 Å³ per atom. That takes the bulk modulus from the static crystal's 130.9 GPa to 123.6. The heat capacity at 300 K is 18.6 J/(K·mol of atoms) at constant volume, and 18.8 at constant pressure.", "The calculated modes' frequencies follow, in cm⁻¹ at the volume of 0 K, with each one's Grüneisen parameter under an even pressure in brackets. At q = (0, 1/4, 0), which stands for 50.0% of the zone: 31 (2.42), 47 (0.57), 89 (0.88), 96 (2.15), 112 (4.19), 134 (4.33), 148 (0.78), 153 (1.82), 195 (0.39), 209 (1.30), 220 (1.34), 230 (0.90), 233 (0.41), 248 (0.38), 269 (−0.48), 294 (0.81), 300 (0.94), 314 (0.72), 324 (0.69), 366 (0.94), 379 (0.66), 398 (−0.25), 420 (1.43), 433 (1.36), 433 (0.17), 502 (0.71), 514 (0.68), 537 (1.28), 554 (0.81), 637 (0.84), 687 (0.71), 712 (0.65), 767 (0.03), 770 (0.43), 911 (0.15), 922 (0.00). At q = (1/2, 1/4, 0), which stands for 50.0% of the zone: 72 (4.33), 88 (1.97), 101 (0.58), 111 (1.92), 128 (0.86), 141 (2.58), 157 (1.10), 158 (2.23), 185 (1.00), 204 (0.83), 207 (0.28), 212 (0.83), 257 (1.02), 276 (0.22), 283 (0.57), 290 (0.50), 293 (0.85), 321 (0.82), 325 (−0.03), 343 (0.69), 360 (0.31), 391 (0.26), 409 (1.04), 417 (1.25), 449 (1.28), 470 (1.12), 517 (0.73), 551 (0.80), 590 (0.85), 631 (0.54), 652 (0.70), 673 (0.89), 797 (−0.03), 867 (0.15), 882 (0.14), 885 (0.19).", "In DFT the crystal has no imaginary mode at the wavevectors that were calculated for these numbers, at the volume that it has at rest. But in the learned potential PET-OMat, which relaxes the structure in place of DFT, the crystal has an imaginary mode of 33i cm⁻¹ at rest or under a slight strain. None of the distortions that DFT tried, which a separate search in learned potentials chose and which were frozen in with nothing relaxed, lowers its energy by as much as 0.3 meV per atom. If it has a very soft mode after all, so few wavevectors miss what that adds. Left out are defects, melting and other changes of phase, and any anharmonicity beyond the modes' shift with strain. The spins are held in their order of 0 K at every temperature, so the change of volume as that order is lost, as in Invar, is left out too, as is their heat capacity. Heat's excitation of an ion's low-lying d or f levels isn't calculated, so where such levels are unequally filled the axes can be far off.", "A separate calculation of its harmonic spectrum, by frozen waves, found no imaginary mode at its own wavevectors.", "The remaining notes are on the crystal's structure and ground state.", "Another structure of this formula, a measured one (COD 2101692) in space group P-1, lies 11 meV per atom below the crystal.", "Without a U, the gap in r²SCAN of a compound with moments on an open d shell can be several times too narrow."]}, "run_times": {"this_property": ["The learned potential PET-OMat, relaxation, and quasi-harmonic phonons in supercells (12-atom unit cell): 2.1 min on 4 vCPUs (AMD EPYC).", "The learned potential PET-OMat, search for soft phonons and shears in small supercells, with nothing relaxed (24-atom unit cell, 8 irreducible q-points): 27 s on 4 vCPUs (AMD EPYC).", "The learned potential PET-MAD, search for soft phonons and shears in small supercells, with nothing relaxed (24-atom unit cell, 8 irreducible q-points): 36 s on 4 vCPUs (AMD EPYC).", "r²SCAN single point, 204 runs (spin-polarised): from 15 s (24 atoms, 210 k-points) to 3.8 min (48 atoms, 112 k-points) on 16 vCPUs (AMD EPYC), summing to 6.5 h.", "Together these used 104 vCPU-hours."]}}